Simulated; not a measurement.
{"formula": "Sr2Au3Ga4Si", "space_group": "P-4m2", "property": "plasma frequency and Fermi velocity", "method": {"name": "r²SCAN", "program": "The DFT code and BoltzTraP2 26.3.1", "known_error": "In our tests on 28 metals, its plasma frequencies missed the measured ones by 13% in the median and were mostly too high, most of all in the magnets Fe and FeSn, at 1.7 and 2.6 times the measured."}, "notes": ["BoltzTraP2 interpolated the bands from 252 irreducible k-points. The sums over the Fermi surface are at 300 K, without spin–orbit coupling. The plasma frequency is Drude's, unscreened. All electrons are taken to have one mean free path λ, which isn't calculated. Correlations that make electrons heavier are left out."], "structure": {"cell": {"a": 4.406, "c": 10.812}, "sites": [["Sr", "2g", 0, 0.5, 0.2482], ["Au", "1a", 0, 0, 0], ["Au", "2g", 0, 0.5, 0.6311], ["Ga", "1c", 0.5, 0.5, 0.5], ["Ga", "1d", 0, 0, 0.5], ["Ga", "2g", 0, 0.5, 0.8683], ["Si", "1b", 0.5, 0.5, 0]], "relaxed_in": "r²SCAN", "starting_structure": "a calculated one from the Alexandria database"}, "values": {"plasma_frequency_eV": 4.87, "rms_fermi_velocity_1e5_m_per_s": 6.95, "resistivity_times_mean_free_path_1e-16_ohm_m2": 14.9, "lowest_plasma_frequency_eV": 3.14, "highest_plasma_frequency_eV": 5.54, "resistivity_times_mean_free_path_along_best_axis_1e-16_ohm_m2": 11.8, "resistivity_times_mean_free_path_along_worst_axis_1e-16_ohm_m2": 32.0}, "ground_state": {"method": "r²SCAN", "program": "dft", "energy_above_hull_meV_per_atom": 38, "magnetic_order": "none"}, "notes_on_the_results": {"notes": ["The plasma frequency is 5.54 eV in the ab plane and 3.14 along c, with a root mean square of 4.87. On their own k-mesh, these sums have 0.40 states per eV and atom at the Fermi level.", "The resistivity times λ is 11.8 × 10⁻¹⁶ Ω m² in the ab plane and 32.0 along c, with a harmonic mean of 14.9."]}, "run_times": {"this_property": ["r²SCAN single point with band energies (10 atoms, 256 k-points, bands at 50 k-points): 29 s on 4 vCPUs (AMD EPYC).", "r²SCAN single point with band energies, 4 runs (10 atoms, 256 k-points): from 14 s (bands at 105 k-points) to 31 s (bands at 320 k-points) on 16 vCPUs (AMD EPYC), summing to 90 s.", "BoltzTraP2, band interpolation and Boltzmann transport, 3 runs (10 atoms, 6 bands): from 4 s (50 irreducible k-points) to 6 s (252 irreducible k-points) on 4 vCPUs (AMD EPYC), summing to 15 s.", "Together these used 27 vCPU-minutes."]}}